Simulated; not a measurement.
{"formula": "ScNbCo", "space_group": "C2/m", "property": "optical response and colour of a metal", "method": {"name": "r²SCAN", "program": "dft", "known_error": "In our tests on 21 metals, its reflectance near 633 nm missed the measured one by 4 percentage points in the median, but by 19 to 28 in copper, TiN and AuAl₂, and in an earlier test by 38 in VN."}, "notes": ["The spectrum is that of independent particles, without local fields or spin–orbit coupling. The free electrons' damping isn't calculated, but taken as 0.1 eV. The transitions between bands are smeared by 0.1 eV, and their lifetimes, which would smooth peaks and dips, are left out.", "A reflectance is a flat surface's at normal incidence, and the colour is that of its mirror reflection in daylight. They and ε are means over polarisations. The film is free-standing and has that mean ε, and the sunlight is AM1.5G. The sphere is far smaller than the wavelength, and a value for a range is a mean over photon energy.", "The lowest plasmon is taken as the first energy at which ε₁ rises through zero with an ε₂ under 2, or under 5 if that zero is sharp. The strongest peak of energy loss can lie far higher. Over 8 eV ε₁ often grazes zero, so the plasmon can be many eV wide, and another zero could have counted. Its energy hasn't been tested against measurement.", "The remaining notes are on the crystal's structure and ground state.", "r²SCAN puts the magnetic metals Cr, Fe and Co too low in energy beside many of their compounds, so one that has been made can seem unstable, most of all where that element is among its competing phases."], "values": {"unscreened_plasma_energy_of_free_electrons_eV": 2.39, "least_unscreened_plasma_energy_over_polarisations_eV": 2.02, "polarisation_of_plasmon_and_onset": "in the direction in which the crystal conducts best", "lowest_plasmon_eV": 15.6, "interband_onset_eV": null, "reflectance_percent": {"450 nm": 55, "550 nm": 54, "633 nm": 54, "650 nm": 54}, "permittivity_at_633_nm": {"ε1": 5.7, "ε2": 25}, "interband_ε2": {"0.5 eV": 75, "0.75 eV": 49, "1 eV": 37, "1.25 eV": 31, "1.5 eV": 27, "2 eV": 25, "3 eV": 20, "5 eV": 10}, "colour_CIELAB": {"L*": 79, "a*": 1, "b*": -1, "C*": 1}, "sunlight_absorbed_by_an_opaque_piece_percent": 43, "daylight_through_a_10_nm_film_percent": 18, "width_of_hyperbolic_range_eV": 0.0, "absorption_of_a_small_sphere_in_water_um2_per_um3": {"400 to 700 nm": 11, "700 to 1350 nm": 4.5}, "mean_interband_ε2_from_800_to_2500_nm": 41}, "structure": {"cell": {"a": 10.224, "b": 4.107, "c": 9.869, "beta": 96.74}, "sites": [["Sc", "4i", 0.0817, 0, 0.15], ["Sc", "4i", 0.4134, 0, 0.3341], ["Nb", "4i", 0.1411, 0, 0.4567], ["Nb", "4i", 0.2173, 0, 0.8816], ["Co", "4i", 0.3037, 0, 0.654], ["Co", "4i", 0.3984, 0, 0.0545]], "relaxed_in": "r²SCAN", "starting_structure": "a calculated one from the Alexandria database"}, "ground_state": {"method": "r²SCAN", "program": "dft", "energy_above_hull_meV_per_atom": 110, "magnetic_order": "none"}, "notes_on_the_results": {"notes": ["The free electrons' plasma energy is 2.39 eV (2.7 along b, 2.4 at 46° from a and 2.0 at 39° from c). The plasmon is given for light polarised in the direction in which the crystal conducts best. That polarisation's ε₁ first rises through zero at 1.05 eV, but with an ε₂ of 30 that is too damped to count as a plasmon. The lowest zero that is sharp, or has little loss, is the plasmon at 15.60 eV.", "For light polarised in the direction in which the crystal conducts best, the ε₂ of the transitions between bands is already over 1 at 0.3 eV, the lowest energy that is looked at, so no onset is given. A clear window, in which it stays under 1 just above the plasmon, is looked for only where the plasmon lies under 5 eV.", "At 633 nm, depending on the polarisation, the reflectance runs from 52 to 57%, a contrast of 5 points.", "The absorption of a small sphere of it in water has no strong, clear peak between 0.5 and 5 eV, but rises to 51 μm² per μm³ by 5 eV. The sphere's plasmon needs ε₁ near −3.5 and a small ε₂.", "From 0.3 eV, the lowest energy that is looked at, to 1.05 eV, ε₁ is negative for one polarisation and positive for another, and that is the widest of several such stretches. But to count as hyperbolic it has to be larger in size than ε₂ in both, and no such range is 0.05 eV wide. Within that stretch it comes nearest at 0.53 eV, where ε is −22 + 75i at 33° from a and 20 + 69i at 27° from c."]}, "run_times": {"this_property": ["r²SCAN single point with independent-particle optics (12 atoms, 384 k-points, 192-point k-mesh for the optics, 204 bands, k·p interpolation between the k-points): 48 s on 16 vCPUs (AMD EPYC)."]}}